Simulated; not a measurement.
{"formula": "Mg4Cu5Zn", "space_group": "P4/mmm", "property": "barrier to an atom's migration", "of": {"atom": "Cu", "mechanism": "interstitial", "path": "the easiest that leads in all three directions"}, "method": {"name": "r²SCAN in a supercell, on paths from nudged elastic bands in the learned potential PET-MAD", "program": "The DFT code, with UPET 0.3.1 and ASE 3.30 for the paths", "known_error": ""}, "notes": ["The barrier is the least energy, above the lowest form of one isolated interstitial, at which the hops that were found join into one network in three directions. The energy to make the interstitial, its binding to other defects, and zero-point motion are left out.", "The supercell has 90 atoms and repeats every 9.2 Å, with the crystal's lattice held. The interstitial is neutral, since the crystal is a metal.", "The potential's own figures and the hops' lengths come from structures that the learned potential PET-MAD relaxed and DFT didn't. The potential was trained on r²SCAN.", "An element's sites are numbered in the order in which the structure lists them.", "The search follows a limited number of forms and hops, and can miss a lower path.", "Fixed settings of the search for hops, unless a run says otherwise: BFGS relaxes the defect's forms to 0.015 eV/Å or for 150 steps, whichever comes first. Each hop is first relaxed halfway along, in up to 5 of the roomiest ways past the atoms in between. Only hops that may bear on a barrier, and a few more, get a band, by one of those ways. Another way gets one only if its middle lies below that band's top, so a lower way can be missed. A band starts with 5 to 9 images between its ends, and has springs of 1 eV/Å² and the improved tangent. FIRE moves it to 0.3 eV/Å or for 25 steps, and then, with its top image climbing and looser limits for the others, to 0.04 eV/Å or for 80 steps. A band that passes a resting place is split there. A top image that hasn't settled is then moved on its own, by BFGS. A hop is given up if its ends relax to other places, if over 0.12 eV/Å is left on its top image, or if an atom jumps over 2.2 Å between images. In a larger cell BFGS relaxes each form and saddle to 0.01 eV/Å or for 110 steps, with a saddle kept from moving along its unstable mode, or along its band if none is found. It counts as lost there if its fastest atom's distance to one of its 4 nearest neighbours changes by over 0.3 Å. Any band still running 120 minutes into the search is stopped, and so is any relaxation at 180 minutes.", "Fixed settings of the denser bands in PET-MAD: up to 12 hops that still have no saddle, and may decide the easiest path or the barrier that was asked for, get such bands from two starts, and keep the lower. Those have 7 to 35 images between their ends, whatever number the run has set, and springs of 5 eV/Å². FIRE moves them whole for up to 250 steps, and only then do their top images climb, by BFGS. They are given up 220 minutes into the search, and in this potential the search's other two limits on time are 180 minutes longer than usual.", "Fixed settings of DFT's correction of a hop: it takes up to 10 quasi-Newton steps, which start from the potential's force constants and move no atom over 0.2 Å. They end once the next is predicted to change the energy by under 0.02 eV, or 0.06 after the last that is allowed, and that change is added. A saddle whose first forces reach 0.15 eV/Å (rms) is also tested by a step off it, if any step is left."], "caution": "Some of these results are doubtful; see the notes after them.", "structure": {"cell": {"a": 3.061, "c": 15.583}, "sites": [["Mg", "2g", 0, 0, 0.1029], ["Mg", "2g", 0, 0, 0.3091], ["Cu", "1c", 0.5, 0.5, 0], ["Cu", "2h", 0.5, 0.5, 0.2061], ["Cu", "2h", 0.5, 0.5, 0.4153], ["Zn", "1b", 0, 0, 0.5]], "relaxed_in": "r²SCAN", "starting_structure": "a guess, made by putting other elements into a known structure and scaling its cell"}, "values": {"barrier_in_all_three_directions_eV": 0.72, "hops_calculated_in_DFT": [{"between": "form A and form B", "atoms_move_by_Å": [3.11, 1.15, 1.12], "saddle_above_the_lowest_form_eV": 0.64}, {"between": "form B and form D", "atoms_move_by_Å": [2.77, 1.24, 1.15], "saddle_above_the_lowest_form_eV": 0.72}], "energy_above_the_lowest_form_eV": {"form A": 0.0, "form B": 0.05, "form C": 0.11, "form D": 0.19}, "neighbours_of_the_atom_that_moves_farthest": {"at_the_limiting_saddle": "3 Cu at 2.25 to 2.62 Å and 3 Mg at 2.27 to 2.64 Å", "nearest_other_atom_there": "Cu at 2.66 Å"}, "by_the_learned_potential_alone": {"barrier_in_all_three_directions_without_size_correction_eV": null, "energies_along_the_limiting_hop_without_size_correction_eV": [0.11, 0.31, 0.49, 0.81, 0.57, 0.34, 0.24], "limiting_hop_bows_by_Å": 0.3}}, "ground_state": {"method": "r²SCAN", "program": "dft", "energy_above_hull_meV_per_atom": 77, "magnetic_order": "none"}, "notes_on_the_results": {"notes": ["As the potential relaxes it in this supercell, without DFT, the interstitial can rest in several forms. Form A is a pair of Cu atoms 2.24 Å apart, in place of one on a site of Cu1. Form B, which is 0.11 eV higher, is a pair of Cu atoms 2.24 Å apart, in place of one on a site of Cu2. Form C, which is 0.22 eV higher, is at (0.00, 0.27, 0.45), with 2 Zn at 2.25 to 2.51 Å, 4 Cu at 2.28 to 2.58 Å and 1 Mg at 2.49 Å (1 atom of Zn has moved 1.1 Å). Form D, which is 0.24 eV higher, is a pair of Cu atoms 2.22 Å apart, in place of one on a site of Cu3.", "The path also needs 2 other kinds of hop, with lower saddles, which this calculation left to the potential.", "The barrier isn't corrected for the strain between the defect and its periodic copies, which is often worth 0.1 eV. The potential's correction, from a cell of 180 atoms (13.0 Å), wasn't applied, since its energies shift there against each other by up to 0.24 eV, which is more than strain would explain, so the cell's size may matter more than usual. The potential's own barrier is about the same in both cells, at 0.81 and 0.82 eV.", "On the potential's interstitial and saddle, r²SCAN found forces of 0.04 eV/Å (rms). Relaxing them in r²SCAN moved atoms by up to 0.09 Å. That took 1 step for the interstitial and 1 step for the saddle.", "Of 40 candidate hops, the potential has a finished band for 29. The search dropped 8 of the 40 beforehand, for lying over about 5 eV halfway or for sliding to another resting place. With no correction for the cell's size, it has the limiting hop's top at 0.81 eV. The lowest hops that this calculation left to the potential are one from form A to form A, in which 3 atoms move together, by 1.47, 1.12 and 1.12 Å, with its top at 0.19 eV; one from form B to form B, in which 3 atoms move together, by 1.43, 1.09 and 1.09 Å, at 0.26 eV; one from form C to form C, of 1.41 Å along a, at 0.28 eV. Those with no finished band include one from form B to form B, in which the interstitial only turns in place, 2 atoms moving by 1.63 and 1.53 Å, whose roughly relaxed middle lies at 0.83 eV.", "The easiest path, which crosses the crystal in the ab plane, takes 0.14 eV, by a calculation that rests partly on structures which only the potential relaxed.", "The potential's own barrier has no value, since the interstitial's forms shift against each other by 0.24 eV between supercells of 90 and 180 atoms. Taken as they stand, its energies give 0.81 eV in this supercell.", "In the supercell the potential has 0.19 eV for the saddle that limits its own easiest path, and on the same structures, with no atom moved, a second potential, PET-OMat, has 0.12 eV."]}, "run_times": {"this_property": ["The learned potential PET-MAD, relaxations and nudged elastic bands for an interstitial's hops, then single points of the smaller cell in PET-OMat (91 atoms, at least 29 paths, minima and saddles relaxed again with 181 atoms): 1.9 h on 16 vCPUs (AMD EPYC).", "The learned potential PET-MAD, finite-difference Hessian to precondition DFT's steps, 6 runs (91 atoms): 66 s to 1.7 min each on 4 vCPUs, summing to 8.8 min.", "r²SCAN single point, 12 runs (91 atoms, 75 k-points): 3.1 to 7.6 min each on 16 vCPUs, summing to 52 min.", "Together these used 44 vCPU-hours."]}}